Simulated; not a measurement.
{"formula": "CuSnIrS4", "space_group": "Imma", "property": "electronic permittivity and Born charges", "method": {"name": "HSE06 perturbation theory, with the ions held, on the structure from r²SCAN", "program": "dft", "known_error": "In our tests of HSE06 on 19 crystals without moments, the electronic permittivity was typically 2% from the measured one, and at worst 35% too low."}, "notes": ["The indices and the reflectance, at normal incidence, hold well below the gap and above the vibrations, and the polarisability is by Clausius and Mossotti's relation. A single permittivity is a mean over directions, and the single index and the reflectance follow from the mean electronic permittivity. The principal indices are listed lowest first, and the birefringence is their spread.", "Tensors have x along a and y in the plane of a and b, and a Born tensor is that of the atom at its site's listed position, with a row for each direction of the field. An element's sites are numbered in the structure's order.", "The structure's stability wasn't tested in HSE06.", "The values leave out spin–orbit coupling.", "The remaining notes are on the crystal's structure and ground state.", "r²SCAN puts Cu's and Ag's filled d levels too high, so such a compound's gap is typically 0.6 to 1.1 eV too narrow, and can close."], "caution": "Some of these results are doubtful; see the notes after them.", "values": {"electronic_permittivity": 8.66, "refractive_index": 2.94, "principal_refractive_indices": [2.855, 2.947, 3.026], "birefringence": 0.171, "reflectance_below_the_gap": 0.243, "electronic_polarisability_Å3_per_formula_unit": 22.6, "electronic_permittivity_tensor": [[8.15, 0, 0], [0, 9.15, 0], [0, 0, 8.69]], "born_charges_e": [{"site": "Cu", "mean": 0.66, "tensor": [[0.89, 0, 0], [0, 0.4, 0], [0, 0, 0.69]]}, {"site": "Sn", "mean": 3.94, "tensor": [[4.71, 0, 1.46], [0, 3.49, 0], [1.62, 0, 3.64]]}, {"site": "Ir", "mean": -0.21, "tensor": [[-0.51, 0, 0], [0, 0.7, -0.37], [0, -0.4, -0.81]]}, {"site": "S1", "mean": -1.37, "tensor": [[-1.69, 0, 0], [0, -1.25, 0.12], [0, 0, -1.17]]}, {"site": "S2", "mean": -0.83, "tensor": [[-0.85, 0, -0.14], [0, -1.04, 0], [-0.1, 0, -0.59]]}]}, "structure": {"cell": {"a": 7.199, "b": 7.225, "c": 10.12}, "sites": [["Cu", "4e", 0, 0.25, 0.6223], ["Sn", "4c", 0.25, 0.25, 0.25], ["Ir", "4a", 0, 0, 0], ["S", "8h", 0, 0.0011, 0.7647], ["S", "8i", 0.2207, 0.25, 0.0003]], "relaxed_in": "r²SCAN", "starting_structure": "a calculated one from the Alexandria database"}, "ground_state": {"method": "r²SCAN", "program": "dft", "energy_above_hull_meV_per_atom": 0, "magnetic_order": "none"}, "notes_on_the_results": {"notes": ["Those differ slightly, which adds to the error of any difference between the runs, and can by itself fail a check.", "The field's k-mesh was a little too coarse. So HSE06's response is corrected by two thirds of the change that r²SCAN shows from that mesh to a converged one, since HSE06's electronic permittivity changed by about that share in our tests. Uncorrected, the mean electronic permittivity is 8.36.", "Where the gap without exact exchange is narrow or closed, as it is here, HSE06's electronic permittivity can be far off."]}, "run_times": {"this_property": ["HSE06 single point (14 atoms, 3×3×3 k-mesh): 8 s on 16 vCPUs (AMD EPYC).", "HSE06 DFPT permittivity and Born charges with their ground state (14 atoms, 3×3×3 k-mesh): 17 min on 16 vCPUs (Intel Xeon).", "r²SCAN DFPT permittivity and Born charges with their ground state (14 atoms, 3×3×3 k-mesh): 2.0 min on 16 vCPUs (Intel Xeon).", "r²SCAN DFPT permittivity and Born charges with their ground state (14 atoms, 108 k-points, further k-points of its own for the field's response): 48 s on 16 vCPUs (AMD EPYC).", "Together these used 5.4 vCPU-hours."]}}